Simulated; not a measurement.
{"formula": "Rb2NaNbTe4", "space_group": "I-42m", "property": "band gap", "method": {"name": "HSE06, without phonons or spin–orbit coupling, but for the values that name the coupling", "program": "dft", "known_error": "In our tests on 150 semiconductors to which it gave 1 to 4 eV, HSE06 missed the measured gap by 0.3 eV on average, and was up to about 1 eV too narrow in ionic ones."}, "notes": ["The change that spin–orbit coupling makes to the gap is from HSE06 made self-consistent with it.", "In our tests on 16 gaps under 4 eV, HSE06 with the coupling was 0.2 eV narrower than measured on average, and it can be 1 eV narrower in an ionic crystal.", "Coordinates of k are in the reciprocal axes of the conventional cell."], "structure": {"cell": {"a": 8.818, "c": 7.726}, "sites": [["Rb", "4c", 0, 0.5, 0], ["Na", "2a", 0, 0, 0], ["Nb", "2b", 0, 0, 0.5], ["Te", "8i", 0.1702, 0.1702, 0.2985]], "relaxed_in": "r²SCAN+rVV10", "starting_structure": "a calculated one from the Alexandria database"}, "values": {"band_gap_eV": 1.56, "gap_type": "direct", "valence_top_at": "zone-boundary point k = (1, 0, 0)", "conduction_bottom_at": "zone-boundary point k = (1, 0, 0)", "least_direct_gap_eV": 1.56, "band_gap_with_spin_orbit_eV": 1.41, "least_direct_gap_with_spin_orbit_eV": 1.41}, "ground_state": {"method": "r²SCAN+rVV10", "program": "dft", "energy_above_hull_meV_per_atom": 35, "band_gap_eV": 1.16, "band_gap_with_spin_orbit_eV": 1.02, "magnetic_order": "none"}, "run_times": {"this_property": ["HSE06 single point with band energies, 2 runs (8 atoms): 12 s (3×3×3 k-mesh, bands at 1 k-point) and 24 s (45 k-points, bands at 3 k-points) on 16 vCPUs (Intel Xeon).", "HSE06+SOC single point with band energies (8 atoms, 3×3×3 k-mesh, bands at 1 k-point): 3.3 min on 16 vCPUs (Intel Xeon).", "Together these used 62 vCPU-minutes."]}}